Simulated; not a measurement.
{"formula": "KPdNpSe3", "space_group": "Cmcm", "property": "electric field gradients and quadrupole couplings", "method": {"name": "r²SCAN+rVV10", "program": "dft", "known_error": "In our tests on 74 crystals, none a known magnet or with a U, 83 quadrupole couplings lay typically 10% from the measured ones, but small ones can be far off, and in four salts with nearly degenerate d orbitals Fe's Mössbauer splittings were mostly 1.6 to 3 times too large."}, "notes": ["The gradients are for atoms at rest. Vzz is the tensor's principal value of largest size. A coupling is the size of eQVzz/h, for the isotope's tabulated quadrupole moment Q (Stone, IAEA, INDC(NDS)-0833, 2021). A site's number counts its element's sites in the structure's order.", "Spin–orbit coupling is left out, which can move the gradients at and beside Np. In our tests it moved some heavy elements' by next to nothing, and Bi's in Bi₂Se₃ by over half.", "The gradients are those of the magnetic state, whose order, uneven filling of the orbitals or slight distortion can give a site a gradient or an asymmetry that the structure's symmetry forbids. Where it makes a site's atoms differ, the largest is given. An NQR line leaves out the hyperfine field of that order, which would split it.", "The remaining notes are on the crystal's structure and ground state.", "A partly filled 5f shell has several states in r²SCAN, and a calculation can end in one that is up to 0.1 eV per atom above the lowest, with another gap and another ranking of the magnetic orders.", "The ground state's moments on neptunium are the spins alone, without the orbital moments that spin–orbit coupling brings. The real moments on neptunium, and their order, may be quite different, or they may vanish.", "r²SCAN puts the filled 5f levels of neptunium too high and the empty ones too low, which can close a gap.", "r²SCAN+rVV10 can give a metal moments that are too large, or that the real one lacks, and can choose the wrong order."], "caution": "Some of these results are doubtful; see the notes after them.", "values": {"sites": {"K": {"Vzz_1e21_V_per_m2": 0.38, "asymmetry": 0.61, "Vzz_axis": "along a", "isotope": "39K", "quadrupole_coupling_size_MHz": 0.561, "highest_NQR_line_MHz": 0.297}, "Pd": {"Vzz_1e21_V_per_m2": null}, "Np": {"Vzz_1e21_V_per_m2": null}, "Se1": {"Vzz_1e21_V_per_m2": 18.0, "asymmetry": 0.82}, "Se2": {"Vzz_1e21_V_per_m2": 11.2, "asymmetry": 0.14}}}, "structure": {"cell": {"a": 4.051, "b": 14.422, "c": 10.603}, "sites": [["K", "4c", 0, 0.2526, 0.25], ["Pd", "4c", 0, 0.5367, 0.25], ["Np", "4a", 0, 0, 0], ["Se", "4c", 0, 0.933, 0.25], ["Se", "8f", 0, 0.3665, 0.5516]], "relaxed_in": "r²SCAN+rVV10", "starting_structure": "a calculated one from the Alexandria database"}, "ground_state": {"method": "r²SCAN+rVV10", "program": "dft", "energy_above_hull_meV_per_atom": 57, "magnetic_order": "antiferromagnetic", "kind_of_order_is_decided_in_this_method": false}, "notes_on_the_results": {"notes": ["In 10²¹ V/m², Vzz comes out as −4.92 (asymmetry 0.18) at Pd. That isn't given as a value, since it's what is left of large parts that cancel, on which our codes have disagreed.", "In 10²¹ V/m², Vzz comes out as +11.7 (asymmetry 0.84) at Np. That isn't given as a value, since the f shell may be partly filled, and this calculation can't be relied on for which of its orbitals are filled.", "At Se1 and Se2, a coarser mesh of k-points may change the gradient by up to a quarter, or by 0.04 × 10²¹ V/m² where it is small.", "Where the asymmetry is near 1, Vzz's sign and axis say little.", "The remaining notes are on the crystal's structure and ground state.", "The magnetic order is undecided, since the lowest states are too close to rank with confidence.", "Spin–orbit coupling takes the ground state's density of states at the Fermi level from 0.42 to 0.55 per eV per atom."]}, "run_times": {"this_property": ["r²SCAN+rVV10 single point with electric field gradients, 2 runs (24 atoms, spin-polarised): 6.4 min (320 k-points) and 18 min (144 k-points) on 16 vCPUs (Intel Xeon)."]}}